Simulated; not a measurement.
{"material": "amorphous Ga₁₇Se₈₃", "family": "infrared chalcogenide glasses", "design": {"base": "Se", "second": "Ga", "second_percent": 17, "third": null, "third_percent": 0, "fourth": null, "fourth_percent": 0}, "nominal_atomic_percent": {"Ga": 17.0, "Se": 83.0}, "method": "One cell of this glass. A learned potential (a NEP) made a melt of about 100 atoms at 1400 K. The DFT code then cooled it on r²SCAN+rVV10's own forces, from 1200 to 300 K at 14 K/ps under 0.3 GPa, at Γ, with large-core PAW datasets, a cutoff of 300 eV, a smearing of 0.15 eV, steps of 10 fs and a loose convergence of the electrons. It then relaxed the atoms and the volume at 0 K, with its usual datasets. One cell's values scatter about the glass's. The load was chosen to bring six trial glasses near their measured densities when a learned potential cooled them. So fast a quench leaves more disorder than a real glass has, and the composition may really crystallise or unmix. The DFT code calculated the cells in r²SCAN+rVV10 at Γ, without spin. A cell counts as relaxed if no force is over 0.15 eV/Å. A learned potential proposes how the ions follow a strain or a field, and directions in which it slides are pinned. That can leave one cell's modulus a fifth too high. The moduli are Voigt's averages, an upper bound. Neighbours are counted within 0.4 Å of the sum of their covalent radii but not across four-membered rings, and their means are over the atoms. The mean bond length averages each kind of bond's median. The formation energy is from the elements' crystals, in the same build and at the same cutoff but on their own k-meshes, with no correction. The electrons' responses are plain r²SCAN's. ε∞ and the Born charges are by perturbation theory, on a shifted 2×2×2 mesh. The spectrum is the DFT code's, of independent electrons on a 2×2×2 mesh, with the empty bands raised by HSE06's shift. Tauc's line is fitted where α is 100,000 to 400,000 per cm. The index is at 1550 nm, from that spectrum alone. The index leaves out the defects' absorption, below the Tauc gap or under 0.25 eV in r²SCAN. From that cut up to the foot of the range of Tauc's fit, or to 0.2 eV above the cut if that is higher, ε₂ is capped by a curve of Tauc's form, (1 − cut/E)², which is scaled to meet the spectrum there, so that ε₂ falls to zero with no step. That shape is a choice. The cut, and the share of ε₂ that the cap keeps, are the whole glass's. A nearly gapless cell's index can be a fifth from the others'. In plain r²SCAN this cell's gap is 1.18 eV at Γ, but 1.07 eV on the spectrum's mesh, so a gap at Γ overstates its band gap.", "check_against_measurements": "None of these values has been checked against measurements.", "atoms_in_the_cell": {"Ga": 16, "Se": 81}, "density_g_per_cm3": 4.363, "youngs_modulus_gpa": null, "mean_coordination": 2.536, "mean_bond_length_angstrom": 2.395, "formation_energy_ev_per_atom": -0.177, "static_dielectric_constant": 11.391, "refractive_index": 2.673, "tauc_gap_ev": 1.474, "bulk_modulus_gpa": null, "shear_modulus_gpa": null, "electronic_dielectric_constant": 7.227, "hse06_gap_between_levels_at_gamma_ev": 1.713, "failures": [], "structure_relaxed_by_dft": {"cubic_cell_side_angstrom": 14.194, "positions_angstrom": {"Ga": [[10.764, 1.791, 2.725], [11.647, 3.527, 8.28], [10.662, 5.066, 1.012], [4.818, 3.983, 13.295], [7.385, 1.923, 0.734], [8.436, 6.187, 4.334], [10.621, 0.868, 6.085], [6.355, 7.763, 14.037], [10.481, 10.493, 8.811], [9.829, 4.716, 11.676], [9.163, 13.116, 3.06], [12.284, 13.42, 9.294], [11.823, 7.035, 8.463], [6.404, 11.206, 9.188], [6.393, 5.202, 10.629], [8.665, 12.072, 6.392]], "Se": [[5.543, 5.446, 5.838], [9.516, 9.914, 12.402], [12.199, 13.277, 6.794], [1.73, 4.123, 3.211], [3.472, 9.888, 5.094], [3.464, 2.803, 4.1], [8.596, 12.165, 8.797], [11.201, 5.34, 6.92], [4.232, 10.302, 1.362], [7.159, 9.868, 12.877], [0.054, 11.596, 4.579], [4.726, 12.142, 14.139], [0.293, 13.934, 10.143], [0.767, 5.336, 5.038], [0.91, 7.423, 4.005], [3.246, 7.848, 3.981], [1.04, 13.953, 4.395], [2.792, 1.664, 8.123], [7.393, 10.525, 4.999], [7.121, 1.578, 11.46], [11.498, 2.792, 0.644], [4.422, 13.213, 5.651], [5.124, 4.432, 3.742], [9.791, 8.256, 9.081], [11.533, 2.65, 4.828], [10.256, 7.751, 4.647], [2.765, 5.194, 13.415], [8.542, 4.951, 9.745], [3.376, 11.253, 11.014], [1.079, 7.956, 7.714], [13.504, 2.183, 7.407], [8.403, 4.942, 2.082], [2.975, 5.03, 9.735], [3.732, 9.47, 7.373], [10.422, 6.35, 13.251], [0.171, 10.942, 13.282], [8.02, 7.736, 1.577], [4.786, 6.489, 9.443], [6.569, 7.458, 3.472], [6.668, 5.587, 13.043], [5.02, 1.215, 6.584], [14.132, 7.676, 0.426], [0.96, 10.657, 2.753], [8.39, 2.566, 2.847], [11.982, 6.009, 2.757], [13.028, 6.131, 10.389], [0.55, 1.963, 9.408], [6.438, 9.316, 10.685], [2.318, 13.834, 2.593], [7.817, 4.901, 6.231], [8.989, 8.817, 6.289], [5.076, 2.326, 0.749], [6.093, 9.415, 7.593], [12.1, 11.287, 10.289], [1.275, 3.555, 12.645], [8.485, 14.168, 5.212], [4.964, 13.101, 9.454], [8.706, 2.52, 12.925], [4.688, 13.307, 3.408], [13.106, 8.647, 7.208], [0.996, 2.019, 0.199], [10.277, 11.317, 14.102], [12.043, 3.957, 10.676], [11.363, 13.697, 2.612], [9.775, 1.903, 8.207], [9.444, 13.433, 13.523], [2.641, 3.937, 7.652], [1.27, 10.75, 10.054], [8.715, 10.793, 3.053], [5.227, 3.011, 11.02], [10.949, 11.151, 6.385], [6.457, 0.488, 8.259], [13.505, 11.499, 1.156], [1.16, 8.368, 10.032], [2.914, 12.778, 12.823], [12.333, 8.162, 1.902], [10.628, 0.771, 10.1], [4.076, 8.377, 0.023], [13.343, 8.832, 12.785], [13.817, 3.057, 1.756], [7.714, 13.639, 0.963]]}}, "notes_on_the_results": {"why_null": "Values of youngs_modulus_gpa, bulk_modulus_gpa and shear_modulus_gpa that aren't known to be sound are left out."}, "run_times": ["melt and quench on a learned NEP in LAMMPS, and an anneal on PET-MAD-S 1.6, of which only 4 hot melts are used here, 6 runs (97 to 104 atoms): 668 to 908 s each on 4 vCPUs (AMD EPYC, Intel Xeon).", "r²SCAN+rVV10 dynamics in the DFT code, for one of a quench's four stages, 16 runs (97 to 104 atoms): 187 to 260 s each on one H100.", "r²SCAN+rVV10 relaxation, 4 runs (97 to 104 atoms): 235 to 684 s each on 8 vCPUs (Intel Xeon).", "r²SCAN optical spectrum and HSE06 levels in the DFT code, 4 runs (97 to 104 atoms): 341 to 524 s each on 16 vCPUs (Intel Xeon).", "r²SCAN+rVV10 elastic constants in the DFT code, with the ions' moves proposed by the learned potential PET-MAD-S 1.6, 4 runs (97 to 104 atoms): 179 to 290 s each on 16 vCPUs (AMD EPYC).", "r²SCAN response to a field in the DFT code, 3 runs (97 to 103 atoms): 21 to 23 s each on one H100.", "r²SCAN+rVV10 force constants in the DFT code, along moves proposed by the learned potential PET-MAD-S 1.6, 3 runs (97 to 103 atoms): 133 to 192 s each on 16 vCPUs (AMD EPYC)."]}